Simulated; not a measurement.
{"formula": "Y5ON4", "space_group": "Immm", "property": "electric field gradients and quadrupole couplings", "method": {"name": "r²SCAN", "program": "dft", "known_error": "In our tests on 74 crystals, 83 quadrupole couplings of various elements lay typically 10% from the measured ones, and within 25% four times in five, though small ones can be far off."}, "notes": ["The gradients are for atoms at rest. Vzz is the tensor's principal value of largest size. A coupling is the size of eQVzz/h, for the isotope's tabulated quadrupole moment Q (Stone, IAEA, INDC(NDS)-0833, 2021). A site's number counts its element's sites in the structure's order."], "caution": "Some of these results are doubtful; see the notes after them.", "structure": {"cell": {"a": 3.447, "b": 4.865, "c": 17.254}, "sites": [["Y", "2a", 0, 0, 0], ["Y", "4i", 0, 0, 0.2], ["Y", "4i", 0, 0, 0.3961], ["O", "2d", 0.5, 0, 0.5], ["N", "4j", 0.5, 0, 0.0978], ["N", "4j", 0.5, 0, 0.3025]], "relaxed_in": "r²SCAN", "starting_structure": "a calculated one from the Alexandria database"}, "values": {"sites": {"Y1": {"Vzz_1e21_V_per_m2": 11.6, "asymmetry": 0.08}, "Y2": {"Vzz_1e21_V_per_m2": -1.88, "asymmetry": 0.55}, "Y3": {"Vzz_1e21_V_per_m2": -4.94, "asymmetry": 0.41}, "O": {"Vzz_1e21_V_per_m2": 0.58, "asymmetry": 0.01, "isotope": "17O", "quadrupole_coupling_size_MHz": 0.359, "highest_NQR_line_MHz": 0.108}, "N1": {"Vzz_1e21_V_per_m2": 0.24, "asymmetry": 0.51, "Vzz_axis": "along b (towards a neighbouring Y)", "isotope": "14N", "quadrupole_coupling_size_MHz": 0.12, "highest_NQR_line_MHz": 0.105}, "N2": {"Vzz_1e21_V_per_m2": -0.22, "asymmetry": 0.36, "Vzz_axis": "along a", "isotope": "14N", "quadrupole_coupling_size_MHz": 0.107, "highest_NQR_line_MHz": 0.089}}}, "ground_state": {"method": "r²SCAN", "program": "dft", "energy_above_hull_meV_per_atom": 5, "magnetic_order": "none"}, "notes_on_the_results": {"notes": ["By Löwdin's projections, N1's p orbital along the axis of Vzz holds 1.42 electrons, and the two across it 1.43 each on average; N2's p orbital along the axis of Vzz holds 1.43 electrons, and the two across it 1.42 each on average. These counts move charge from anions to cations, so they compare only between sites with like neighbours, and to about 0.03 electron. In our tests an imbalance of under 0.2 electron followed the gradient poorly.", "At Y1, Y2, Y3 and O, a coarser mesh of k-points may change the gradient by up to a quarter, or by 0.04 × 10²¹ V/m² where it is small."]}, "run_times": {"this_property": ["r²SCAN single point with electric field gradients, 2 runs (10 atoms): 10 s (1,280 k-points) and 15 s (3,125 k-points) on 16 vCPUs (AMD EPYC).", "r²SCAN single point (10 atoms, 560 k-points): 26 s on 4 vCPUs (AMD EPYC).", "Together these used 8.4 vCPU-minutes."]}}